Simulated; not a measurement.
{"formula": "C20H36Cl2CuN12O8", "space_group": "P-1", "property": "electric field gradients and quadrupole couplings", "method": {"name": "r²SCAN+rVV10", "program": "dft", "known_error": "In our tests on 74 crystals, none a known magnet or with a U, 83 quadrupole couplings lay typically 10% from the measured ones, but small ones can be far off, and in four salts with nearly degenerate d orbitals Fe's Mössbauer splittings were mostly 1.6 to 3 times too large."}, "notes": ["The gradients are for atoms at rest. Vzz is the tensor's principal value of largest size. A coupling is the size of eQVzz/h, for the isotope's tabulated quadrupole moment Q (Stone, IAEA, INDC(NDS)-0833, 2021). A site's number counts its element's sites in the structure's order.", "The gradients are those of the magnetic state, whose order, uneven filling of the orbitals or slight distortion can give a site a gradient or an asymmetry that the structure's symmetry forbids. Where it makes a site's atoms differ, the largest is given. An NQR line leaves out the hyperfine field of that order, which would split it.", "Our tests had no ²H, and no ¹⁴N in a molecule. Where water or a CH₃, NH₃ or NH₄ group turns, a measured coupling is an average, and can be far smaller.", "The remaining notes are on the crystal's structure and ground state.", "Without a U, the gap in r²SCAN+rVV10 of a compound with moments on an open d shell can be several times too narrow.", "r²SCAN+rVV10 can choose the wrong magnetic order, or give one to a crystal that really has none."], "caution": "Some of these results are doubtful; see the notes after them.", "values": {"sites": {"Cu": {"Vzz_1e21_V_per_m2": -7.23, "asymmetry": 0.11, "Vzz_axis": "at 89° to its shortest bond (to N)", "isotope": "63Cu", "quadrupole_coupling_size_MHz": 38.5, "highest_NQR_line_MHz": 19.3}, "C1": {"Vzz_1e21_V_per_m2": 2.6, "asymmetry": 0.21}, "C2": {"Vzz_1e21_V_per_m2": 0.73, "asymmetry": 0.46}, "C3": {"Vzz_1e21_V_per_m2": -2.05, "asymmetry": 0.14}, "C4": {"Vzz_1e21_V_per_m2": 3.59, "asymmetry": 0.45}, "C5": {"Vzz_1e21_V_per_m2": -2.42, "asymmetry": 0.9}, "C6": {"Vzz_1e21_V_per_m2": -0.6, "asymmetry": 0.85}, "C7": {"Vzz_1e21_V_per_m2": 2.11, "asymmetry": 0.31}, "C8": {"Vzz_1e21_V_per_m2": -3.46, "asymmetry": 0.49}, "C9": {"Vzz_1e21_V_per_m2": 2.8, "asymmetry": 0.23}, "C10": {"Vzz_1e21_V_per_m2": 1.2, "asymmetry": 0.42}, "O1": {"Vzz_1e21_V_per_m2": 19.8, "asymmetry": 0.02, "isotope": "17O", "quadrupole_coupling_size_MHz": 12.3, "highest_NQR_line_MHz": 3.68}, "O2": {"Vzz_1e21_V_per_m2": 19.6, "asymmetry": 0.01, "isotope": "17O", "quadrupole_coupling_size_MHz": 12.2, "highest_NQR_line_MHz": 3.65}, "O3": {"Vzz_1e21_V_per_m2": 19.6, "asymmetry": 0.01, "isotope": "17O", "quadrupole_coupling_size_MHz": 12.2, "highest_NQR_line_MHz": 3.65}, "O4": {"Vzz_1e21_V_per_m2": 19.8, "asymmetry": 0.02, "isotope": "17O", "quadrupole_coupling_size_MHz": 12.3, "highest_NQR_line_MHz": 3.68}, "N1": {"Vzz_1e21_V_per_m2": -5.42, "asymmetry": 0.5, "isotope": "14N", "quadrupole_coupling_size_MHz": 2.68, "highest_NQR_line_MHz": 2.35}, "N2": {"Vzz_1e21_V_per_m2": -6.46, "asymmetry": 0.4, "isotope": "14N", "quadrupole_coupling_size_MHz": 3.19, "highest_NQR_line_MHz": 2.71}, "N3": {"Vzz_1e21_V_per_m2": -7.98, "asymmetry": 0.1, "isotope": "14N", "quadrupole_coupling_size_MHz": 3.95, "highest_NQR_line_MHz": 3.06}, "N4": {"Vzz_1e21_V_per_m2": -4.7, "asymmetry": 0.84, "isotope": "14N", "quadrupole_coupling_size_MHz": 2.32, "highest_NQR_line_MHz": 2.23}, "N5": {"Vzz_1e21_V_per_m2": -5.56, "asymmetry": 0.39, "isotope": "14N", "quadrupole_coupling_size_MHz": 2.75, "highest_NQR_line_MHz": 2.33}, "N6": {"Vzz_1e21_V_per_m2": 8.91, "asymmetry": 0.75, "isotope": "14N", "quadrupole_coupling_size_MHz": 4.4, "highest_NQR_line_MHz": 4.12}, "H1": {"Vzz_1e21_V_per_m2": 2.78, "asymmetry": 0.02, "isotope": "2H", "quadrupole_coupling_size_MHz": 0.192, "highest_NQR_line_MHz": 0.145}, "H2": {"Vzz_1e21_V_per_m2": 2.67, "asymmetry": 0.06, "isotope": "2H", "quadrupole_coupling_size_MHz": 0.184, "highest_NQR_line_MHz": 0.141}, "H3": {"Vzz_1e21_V_per_m2": 2.92, "asymmetry": 0.08, "isotope": "2H", "quadrupole_coupling_size_MHz": 0.202, "highest_NQR_line_MHz": 0.155}, "H4": {"Vzz_1e21_V_per_m2": 3.23, "asymmetry": 0.09, "isotope": "2H", "quadrupole_coupling_size_MHz": 0.223, "highest_NQR_line_MHz": 0.172}, "H5": {"Vzz_1e21_V_per_m2": 2.77, "asymmetry": 0.05, "isotope": "2H", "quadrupole_coupling_size_MHz": 0.191, "highest_NQR_line_MHz": 0.146}, "H6": {"Vzz_1e21_V_per_m2": 2.8, "asymmetry": 0.08, "isotope": "2H", "quadrupole_coupling_size_MHz": 0.193, "highest_NQR_line_MHz": 0.149}, "H7": {"Vzz_1e21_V_per_m2": 2.84, "asymmetry": 0.03, "isotope": "2H", "quadrupole_coupling_size_MHz": 0.197, "highest_NQR_line_MHz": 0.149}, "H8": {"Vzz_1e21_V_per_m2": 2.65, "asymmetry": 0.03, "isotope": "2H", "quadrupole_coupling_size_MHz": 0.183, "highest_NQR_line_MHz": 0.139}, "H9": {"Vzz_1e21_V_per_m2": 3.23, "asymmetry": 0.1, "isotope": "2H", "quadrupole_coupling_size_MHz": 0.223, "highest_NQR_line_MHz": 0.173}, "H10": {"Vzz_1e21_V_per_m2": 2.8, "asymmetry": 0.04, "isotope": "2H", "quadrupole_coupling_size_MHz": 0.193, "highest_NQR_line_MHz": 0.147}, "H11": {"Vzz_1e21_V_per_m2": 2.82, "asymmetry": 0.04, "isotope": "2H", "quadrupole_coupling_size_MHz": 0.195, "highest_NQR_line_MHz": 0.148}, "H12": {"Vzz_1e21_V_per_m2": 2.81, "asymmetry": 0.09, "isotope": "2H", "quadrupole_coupling_size_MHz": 0.194, "highest_NQR_line_MHz": 0.15}, "H13": {"Vzz_1e21_V_per_m2": 3.32, "asymmetry": 0.08, "isotope": "2H", "quadrupole_coupling_size_MHz": 0.229, "highest_NQR_line_MHz": 0.177}, "H14": {"Vzz_1e21_V_per_m2": 2.77, "asymmetry": 0.02, "isotope": "2H", "quadrupole_coupling_size_MHz": 0.192, "highest_NQR_line_MHz": 0.145}, "H15": {"Vzz_1e21_V_per_m2": 2.78, "asymmetry": 0.05, "isotope": "2H", "quadrupole_coupling_size_MHz": 0.192, "highest_NQR_line_MHz": 0.146}, "H16": {"Vzz_1e21_V_per_m2": 2.69, "asymmetry": 0.05, "isotope": "2H", "quadrupole_coupling_size_MHz": 0.186, "highest_NQR_line_MHz": 0.142}, "H17": {"Vzz_1e21_V_per_m2": 2.75, "asymmetry": 0.05, "isotope": "2H", "quadrupole_coupling_size_MHz": 0.19, "highest_NQR_line_MHz": 0.145}, "H18": {"Vzz_1e21_V_per_m2": 2.73, "asymmetry": 0.04, "isotope": "2H", "quadrupole_coupling_size_MHz": 0.189, "highest_NQR_line_MHz": 0.144}, "Cl": {"Vzz_1e21_V_per_m2": 0.51, "asymmetry": 0.73, "isotope": "35Cl", "quadrupole_coupling_size_MHz": 1.0, "highest_NQR_line_MHz": 0.543}}}, "structure": {"cell": {"a": 7.798, "b": 8.112, "c": 12.248, "alpha": 92.48, "beta": 101.83, "gamma": 111.02}, "sites": [["Cu", "1a", 0, 0, 0], ["C", "2i", 0.0952, 0.2159, 0.8028], ["C", "2i", 0.1819, 0.1995, 0.4864], ["C", "2i", 0.1916, 0.3697, 0.2182], ["C", "2i", 0.2135, 0.3245, 0.4005], ["C", "2i", 0.1993, 0.5, 0.0738], ["C", "2i", 0.2603, 0.1576, 0.8073], ["C", "2i", 0.2778, 0.509, 0.4345], ["C", "2i", 0.2964, 0.6265, 0.3565], ["C", "2i", 0.3634, 0.1555, 0.926], ["C", "2i", 0.3669, 0.8225, 0.3824], ["O", "2i", 0.2236, 0.6803, 0.8283], ["O", "2i", 0.2337, 0.7527, 0.6435], ["O", "2i", 0.3855, 0.564, 0.7217], ["O", "2i", 0.4899, 0.128, 0.2097], ["N", "2i", 0.0555, 0.9082, 0.1513], ["N", "2i", 0.1609, 0.3368, 0.1065], ["N", "2i", 0.1734, 0.2556, 0.2939], ["N", "2i", 0.2477, 0.5511, 0.2479], ["N", "2i", 0.2515, 0.0075, 0.9793], ["N", "2i", 0.2518, 0.6353, 0.1547], ["H", "2i", 0.0334, 0.1561, 0.4898], ["H", "2i", 0.0383, 0.2298, 0.7155], ["H", "2i", 0.1205, 0.0243, 0.206], ["H", "2i", 0.1532, 0.8522, 0.1497], ["H", "2i", 0.1441, 0.3477, 0.8502], ["H", "2i", 0.19, 0.5252, -0.0128], ["H", "2i", 0.2099, 0.0819, 0.4635], ["H", "2i", 0.2133, 0.0264, 0.7584], ["H", "2i", 0.2304, 0.8897, 0.9346], ["H", "2i", 0.2679, 0.2645, 0.5697], ["H", "2i", 0.266, 0.876, 0.3383], ["H", "2i", 0.3114, 0.5588, 0.5226], ["H", "2i", 0.3316, 0.0146, 0.0576], ["H", "2i", 0.3604, 0.2524, 0.7678], ["H", "2i", 0.3919, 0.8569, 0.4727], ["H", "2i", 0.3937, 0.2795, 0.9789], ["H", "2i", 0.4983, 0.145, 0.9241], ["H", "2i", 0.4967, 0.8867, 0.3542], ["Cl", "2i", 0.3383, 0.7167, 0.7455]], "relaxed_in": "r²SCAN+rVV10", "starting_structure": "a measured one from the Crystallography Open Database"}, "ground_state": {"method": "r²SCAN+rVV10", "program": "dft", "energy_above_hull_meV_per_atom": 393, "magnetic_order": "ferromagnetic", "kind_of_order_is_decided_in_this_method": false}, "notes_on_the_results": {"notes": ["By Löwdin's projections, Cu's d orbitals hold 9.38 electrons, and dxy + dx²−y² − (dxz + dyz)/2 − dz² is −0.54, with z along the axis of Vzz. These counts move charge from anions to cations, so they compare only between sites with like neighbours, and to about 0.03 electron. A positive imbalance makes Vzz more positive, but uneven p orbitals, which aren't counted, often outweigh it.", "Where the asymmetry is near 1, Vzz's sign and axis say little.", "The remaining notes are on the crystal's structure and ground state.", "Its volume ends 8% smaller than in the measured structure from which it began. The calculation leaves out thermal and zero-point expansion.", "The magnetic order is undecided, since the lowest states are too close to rank with confidence. The spins lie 7.8 Å or more apart and hardly couple, so they would be paramagnetic at all but the lowest temperatures.", "The gap depends on the order: in r²SCAN+rVV10 and on the same k-points, another state, with opposed spins and no net moment, has a gap that is 0.09 eV wider."]}, "run_times": {"this_property": ["r²SCAN+rVV10 single point with electric field gradients (79 atoms, 72 k-points, spin-polarised): 4.9 min on 16 vCPUs (Intel Xeon).", "r²SCAN+rVV10 single point (79 atoms, 72 k-points, spin-polarised): 6.0 min on 16 vCPUs (Intel Xeon).", "Together these used 2.9 vCPU-hours."]}}